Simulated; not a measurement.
{"material": "VNi₃ on AlP(110)", "family": "metallic compounds on III–V and II–VI semiconductors", "design": {"semiconductor": "AlP", "face": "(110)", "contact": "VNi3"}, "name": "VNi₃ on AlP(110)", "semiconductor": "AlP", "semiconductor_face": "(110)", "contact": "VNi3", "contact_structure": "relaxed from COD 1537762", "contact_space_group": "I4/mmm", "spin": "none, so any magnetic order is left out", "terminating_element": null, "segregated_element": null, "method": "Periodic cells of alternating semiconductor and contact, each with two interfaces and its own orientation of the contact, which takes the strain. The learned potential PET-MAD chose each cell's endings and arrangement. Our DFT code then relaxed all but the semiconductor's middle in r²SCAN (PAW, 480 eV). A barrier joins r²SCAN's Fermi level to the bulk's HSE06 band edges through the electrostatic potential in that middle, with spin–orbit coupling in the valence edge. It and the interface energy are means of the cell's two interfaces. The interface energy is against the bulk semiconductor and the strained contact, whose strain energy is the learned potential's, at the chemical potentials given, which are in the middle of any range that is left free, and against the pure element for any added atoms. That with no reservoir has each cell at the potentials that favour it least, of those that the two crystals allow. A relaxation has settled once its forces are under 0.12 eV/Å and the next step promises under 0.03 eV, or once they are under 0.35 eV/Å and two steps have gained under 0.03 eV.", "check_against_measurements": {"summary": "This method failed its comparison with measurements on such contacts. Against 47 published barriers of cleanly laid contacts on III–V crystals, nearly all pure metals and two on an antimony-covered face, it was 0.30 eV off (root mean square), and 0.19 eV too low on average. The difference between two contacts on one crystal was 0.22 eV off, which is worse than the 0.17 eV of predicting none, though the difference between two semiconductors under one metal did beat that. These compounds, the ordered alloys and interface energies are unchecked. So these values are this method's, and aren't known to be a real contact's.", "properties": {}}, "notes": ["every interface is clean and at 0 K; the search lets the outer 3 to 4 Å of each crystal mix, which for a reactive metal can take up most or all of the contact, as that may be only 11 Å thick", "the search is short and can miss the lowest arrangement, and the barriers have no image lowering or band bending", "the k-mesh is shifted to leave out the zone's centre, so states at a band's very edge aren't sampled; a negative barrier means that the Fermi level lies in the band, and its size is rough", "VASP supplied the band edges' small steps from the k-mesh to the true extrema, and the spin–orbit shift"], "caution": "Some of these results are doubtful; see the notes after them.", "electron_barrier_eV": 0.78, "hole_barrier_eV": 1.47, "hse06_band_gap_eV": 2.26, "interface_energy_J_per_m2": 0.81, "interface_energy_with_no_reservoir_J_per_m2": 1.1, "values_are": "means over the cells", "cells_without_a_result": 0, "barrier_standard_error_eV": 0.08, "barrier_standard_error_is": "from the 0.14 eV by which such a contact's cells usually scatter", "chemical_potentials_against_the_elements_eV": {"Al": -0.75, "P": -0.75, "V": -0.45, "Ni": -0.15}, "cells": [{"contact_face": "(101)", "contact_strains_percent": [4.5, -2.5], "area_angstrom2": 42.3, "formula": "Al28Ni45P30V12", "electron_barrier_eV": 0.8, "hole_barrier_eV": 1.46, "interface_energy_J_per_m2": 0.76, "rough_electron_barriers_at_the_semiconductors_upper_and_lower_faces_from_the_field_in_its_middle_eV": [0.64, 0.96], "k_mesh": [4, 4, 1], "largest_force_eV_per_angstrom": 0.085, "relaxation_settled": true, "thickest_mixed_layer_angstrom": 2.2, "contact_atoms": 57, "contact_atoms_over_3.6_angstrom_from_the_semiconductors": 32, "structure_from_the_learned_potential": {"lattice_angstrom": [[3.869, 5.472, 0.0], [-3.869, 5.472, 0.0], [0.337, 4.0, 41.638]], "species": ["Ni", "Ni", "Ni", "V", "V", "V", "Ni", "Ni", "Ni", "Ni", "Ni", "P", "Ni", "Ni", "Ni", "P", "Al", "Ni", "Ni", "P", "P", "Al", "P", "Al", "P", "Al", "Al", "Al", "P", "P", "Al", "P", "Al", "P", "Al", "P", "Al", "P", "Al", "P", "Al", "P", "Al", "P", "Al", "P", "Al", "P", "Al", "P", "Al", "P", "Al", "P", "Al", "P", "Al", "P", "P", "P", "Al", "Al", "Al", "Al", "P", "P", "P", "Al", "P", "Al", "Ni", "Ni", "Al", "Al", "P", "P", "Ni", "Ni", "Ni", "Ni", "Ni", "Ni", "V", "V", "V", "Ni", "Ni", "Ni", "Ni", "Ni", "Ni", "Ni", "Ni", "Ni", "V", "V", "V", "Ni", "Ni", "Ni", "Ni", "Ni", "Ni", "Ni", "Ni", "Ni", "V", "V", "V", "Ni", "Ni", "Ni", "Ni", "Ni", "Ni"], "cartesian_positions_angstrom": [[2.456, 4.964, -16.697], [-1.392, 6.798, -16.712], [-1.411, 3.149, -16.703], [0.149, 1.318, -16.034], [0.139, 4.913, -15.961], [0.137, 8.668, -15.939], [1.689, 6.804, -15.287], [1.708, 3.132, -15.159], [-2.129, 4.974, -15.163], [-0.542, 6.836, -14.291], [-0.491, 2.661, -13.912], [-2.629, 6.722, -13.85], [3.314, 5.354, -13.947], [0.873, 8.721, -13.644], [0.742, 4.843, -13.591], [1.626, 6.722, -13.163], [-1.434, 8.762, -12.811], [-1.613, 5.072, -12.645], [0.942, 1.783, -11.738], [0.301, 9.972, -11.711], [0.23, 3.955, -11.641], [2.036, 8.271, -11.427], [-1.875, 6.878, -9.776], [0.011, 5.432, -9.719], [1.921, 6.833, -9.581], [0.057, 11.034, -9.584], [-1.926, 8.201, -7.803], [1.929, 8.224, -7.679], [0.006, 4.094, -7.759], [-0.004, 9.578, -7.728], [-3.862, 5.482, -5.796], [-1.927, 6.85, -5.835], [-0.001, 5.466, -5.81], [1.934, 6.83, -5.78], [1.935, 2.736, -3.869], [0.0, 9.576, -3.869], [1.935, 8.208, -3.869], [0.0, 4.104, -3.869], [-3.869, 5.472, -1.935], [-1.935, 6.84, -1.935], [0.0, 5.472, -1.935], [1.935, 6.84, -1.935], [1.935, 2.736, 0.0], [0.0, 9.576, 0.0], [-1.935, 2.736, 0.0], [0.0, 4.104, 0.0], [-3.869, 5.472, 1.935], [-1.935, 6.84, 1.935], [0.0, 5.472, 1.935], [1.935, 6.84, 1.935], [-1.935, 8.208, 3.869], [0.0, 9.576, 3.869], [-1.935, 2.736, 3.869], [0.0, 4.104, 3.869], [-3.872, 5.472, 5.796], [-1.937, 6.838, 5.817], [-0.003, 5.473, 5.789], [1.932, 6.836, 5.811], [-0.003, 4.084, 7.716], [-0.008, 9.574, 7.741], [1.922, 8.204, 7.734], [-1.934, 8.202, 7.746], [-0.002, 5.463, 9.614], [-0.013, 10.963, 9.646], [1.916, 6.833, 9.682], [-1.931, 6.824, 9.698], [-0.017, 4.132, 11.574], [1.891, 8.246, 11.573], [-0.006, 9.675, 11.615], [-1.907, 8.14, 11.666], [0.024, 2.585, 13.27], [-0.074, 8.089, 13.32], [-0.181, 5.536, 13.489], [0.192, 10.752, 13.782], [1.904, 7.195, 13.818], [1.856, 3.319, 14.18], [-1.955, 6.698, 14.587], [-1.939, 3.75, 14.782], [1.85, 5.325, 14.884], [-0.409, 1.677, 15.591], [-0.398, 8.983, 15.68], [-0.437, 5.298, 15.851], [1.081, 7.201, 16.352], [1.054, 3.464, 16.448], [-2.802, 5.324, 16.459], [-1.219, 7.162, 17.205], [2.625, 5.334, 17.218], [-1.24, 3.469, 17.224], [0.311, 1.663, 17.958], [0.311, 8.976, 17.985], [0.338, 5.329, 18.036], [-1.991, 5.322, 18.735], [1.874, 3.495, 18.745], [1.865, 7.148, 18.728], [3.444, 5.322, 19.514], [-0.419, 3.497, 19.522], [-0.421, 7.146, 19.523], [1.159, 8.97, 20.293], [-2.714, 7.144, 20.288], [1.168, 5.322, 20.317], [-1.155, 5.322, 21.058], [-1.153, 8.968, 21.065], [2.714, 7.149, 21.062], [-3.47, 5.322, 21.822], [0.408, 3.495, 21.839], [0.406, 7.145, 21.834], [1.99, 5.322, 22.618], [-1.889, 3.502, 22.607], [-1.889, 7.141, 22.604], [-0.314, 8.966, 23.382], [-0.313, 1.68, 23.387], [-0.322, 5.32, 23.373], [-2.643, 5.322, 24.125], [1.248, 3.501, 24.168], [1.243, 7.142, 24.157]]}, "structure_relaxed_in_r2scan": {"lattice_angstrom": [[3.869, 5.472, 0.0], [-3.869, 5.472, 0.0], [0.335, 4.001, 41.664]], "species": ["Ni", "Ni", "Ni", "V", "V", "V", "Ni", "Ni", "Ni", "Ni", "Ni", "P", "Ni", "Ni", "Ni", "P", "Al", "Ni", "Ni", "P", "P", "Al", "P", "Al", "P", "Al", "Al", "Al", "P", "P", "Al", "P", "Al", "P", "Al", "P", "Al", "P", "Al", "P", "Al", "P", "Al", "P", "Al", "P", "Al", "P", "Al", "P", "Al", "P", "Al", "P", "Al", "P", "Al", "P", "P", "P", "Al", "Al", "Al", "Al", "P", "P", "P", "Al", "P", "Al", "Ni", "Ni", "Al", "Al", "P", "P", "Ni", "Ni", "Ni", "Ni", "Ni", "Ni", "V", "V", "V", "Ni", "Ni", "Ni", "Ni", "Ni", "Ni", "Ni", "Ni", "Ni", "V", "V", "V", "Ni", "Ni", "Ni", "Ni", "Ni", "Ni", "Ni", "Ni", "Ni", "V", "V", "V", "Ni", "Ni", "Ni", "Ni", "Ni", "Ni"], "cartesian_positions_angstrom": [[2.463, 4.979, -16.706], [-1.398, 6.798, -16.732], [-1.412, 3.165, -16.713], [0.143, 1.343, -16.057], [0.137, 4.926, -15.954], [0.148, 8.666, -15.963], [1.675, 6.807, -15.288], [1.721, 3.155, -15.2], [-2.154, 4.984, -15.171], [-0.544, 6.846, -14.304], [-0.536, 2.823, -14.13], [-2.665, 6.786, -13.888], [3.302, 5.35, -13.986], [0.843, 8.742, -13.574], [0.794, 4.847, -13.599], [1.594, 6.746, -13.17], [-1.422, 8.751, -12.843], [-1.497, 5.008, -12.712], [1.025, 1.663, -11.724], [0.393, 10.141, -11.791], [0.298, 3.889, -11.641], [2.061, 8.284, -11.444], [-1.885, 6.826, -9.716], [0.011, 5.404, -9.73], [1.897, 6.847, -9.592], [0.032, 11.028, -9.581], [-1.947, 8.179, -7.781], [1.911, 8.226, -7.685], [-0.002, 4.084, -7.753], [-0.035, 9.568, -7.728], [-3.872, 5.475, -5.802], [-1.936, 6.84, -5.816], [-0.008, 5.462, -5.817], [1.925, 6.833, -5.784], [1.935, 2.736, -3.869], [0.0, 9.576, -3.869], [1.935, 8.208, -3.869], [0.0, 4.104, -3.869], [-3.869, 5.472, -1.935], [-1.935, 6.84, -1.935], [0.0, 5.472, -1.935], [1.935, 6.84, -1.935], [1.935, 2.736, 0.0], [0.0, 9.576, 0.0], [-1.935, 2.736, 0.0], [0.0, 4.104, 0.0], [-3.869, 5.472, 1.935], [-1.935, 6.84, 1.935], [0.0, 5.472, 1.935], [1.935, 6.84, 1.935], [-1.935, 8.208, 3.869], [0.0, 9.576, 3.869], [-1.935, 2.736, 3.869], [0.0, 4.104, 3.869], [-3.87, 5.468, 5.803], [-1.933, 6.836, 5.811], [0.001, 5.466, 5.798], [1.933, 6.838, 5.808], [0.005, 4.077, 7.72], [-0.002, 9.572, 7.74], [1.928, 8.198, 7.749], [-1.925, 8.192, 7.756], [0.01, 5.447, 9.629], [-0.006, 10.952, 9.655], [1.925, 6.834, 9.693], [-1.92, 6.808, 9.693], [0.028, 4.125, 11.588], [1.922, 8.254, 11.591], [0.017, 9.658, 11.61], [-1.876, 8.111, 11.679], [0.028, 2.526, 13.247], [-0.066, 8.096, 13.339], [-0.142, 5.555, 13.484], [0.157, 10.776, 13.746], [1.923, 7.194, 13.844], [1.84, 3.3, 14.229], [-1.959, 6.666, 14.554], [-1.949, 3.791, 14.761], [1.864, 5.324, 14.869], [-0.411, 1.717, 15.612], [-0.418, 8.987, 15.699], [-0.429, 5.325, 15.848], [1.07, 7.232, 16.361], [1.034, 3.48, 16.481], [-2.811, 5.325, 16.438], [-1.212, 7.165, 17.223], [2.631, 5.348, 17.214], [-1.244, 3.492, 17.231], [0.31, 1.681, 17.975], [0.304, 8.988, 18.005], [0.331, 5.334, 18.045], [-2.006, 5.338, 18.73], [1.866, 3.508, 18.747], [1.857, 7.159, 18.727], [3.446, 5.339, 19.521], [-0.421, 3.51, 19.529], [-0.419, 7.16, 19.533], [1.157, 8.982, 20.309], [-2.719, 7.16, 20.305], [1.166, 5.336, 20.327], [-1.163, 5.337, 21.059], [-1.157, 8.977, 21.075], [2.705, 7.162, 21.066], [-3.476, 5.336, 21.832], [0.396, 3.514, 21.837], [0.396, 7.156, 21.838], [1.985, 5.333, 22.615], [-1.898, 3.513, 22.61], [-1.898, 7.161, 22.608], [-0.313, 8.971, 23.41], [-0.314, 1.697, 23.406], [-0.336, 5.334, 23.378], [-2.652, 5.336, 24.147], [1.242, 3.514, 24.164], [1.239, 7.151, 24.155]]}}, {"contact_face": "(101)", "contact_strains_percent": [-0.9, -3.6], "area_angstrom2": 105.9, "formula": "Al70Ni113P70V32", "electron_barrier_eV": 0.73, "hole_barrier_eV": 1.53, "interface_energy_J_per_m2": 0.86, "rough_electron_barriers_at_the_semiconductors_upper_and_lower_faces_from_the_field_in_its_middle_eV": [0.8, 0.65], "k_mesh": [4, 2, 1], "largest_force_eV_per_angstrom": 0.075, "relaxation_settled": true, "thickest_mixed_layer_angstrom": 1.2, "contact_atoms": 145, "contact_atoms_over_3.6_angstrom_from_the_semiconductors": 83, "structure_from_the_learned_potential": {"lattice_angstrom": [[-7.738, 5.472, 0.0], [-3.869, -10.944, 0.0], [-0.026, -1.927, 40.733]], "species": ["Ni", "Ni", "Ni", "Ni", "Ni", "Ni", "Ni", "Ni", "Ni", "Ni", "Ni", "Ni", "Ni", "Ni", "Ni", "Ni", "V", "V", "V", "V", "V", "V", "V", "V", "Ni", "Ni", "Ni", "Ni", "Ni", "Ni", "Ni", "Ni", "Ni", "Ni", "Ni", "Ni", "Ni", "Ni", "Ni", "Ni", "P", "P", "P", "Al", "Al", "Al", "Al", "Al", "P", "P", "Ni", "P", "Al", "Al", "Al", "P", "P", "P", "P", "Al", "Al", "Al", "Al", "Al", "P", "P", "Al", "Al", "P", "P", "P", "Al", "P", "Al", "P", "Al", "P", "Al", "P", "Al", "P", "Al", "P", "Al", "P", "Al", "P", "Al", "P", "Al", "P", "Al", "P", "Al", "P", "Al", "P", "Al", "P", "Al", "P", "Al", "P", "Al", "P", "Al", "P", "Al", "P", "Al", "P", "Al", "P", "Al", "P", "Al", "P", "Al", "P", "Al", "P", "Al", "P", "Al", "P", "Al", "P", "Al", "P", "Al", "P", "Al", "P", "Al", "P", "Al", "P", "Al", "P", "Al", "P", "P", "P", "P", "P", "P", "Al", "Al", "Al", "Al", "Al", "Al", "P", "Al", "Al", "Al", "Al", "P", "P", "P", "P", "P", "Al", "P", "P", "P", "P", "Al", "Al", "Al", "Al", "Ni", "P", "Al", "Al", "Al", "P", "Al", "P", "P", "P", "Ni", "Al", "Ni", "Ni", "Ni", "Ni", "Ni", "Ni", "Ni", "Ni", "Ni", "Ni", "Ni", "Ni", "Ni", "Ni", "Ni", "Ni", "Ni", "Ni", "Ni", "Ni", "Ni", "Ni", "V", "V", "V", "V", "V", "V", "V", "V", "Ni", "Ni", "Ni", "Ni", "Ni", "Ni", "Ni", "Ni", "Ni", "Ni", "Ni", "Ni", "Ni", "Ni", "Ni", "Ni", "Ni", "Ni", "Ni", "Ni", "Ni", "Ni", "Ni", "Ni", "V", "V", "V", "V", "V", "V", "V", "V", "Ni", "Ni", "Ni", "Ni", "Ni", "Ni", "Ni", "Ni", "Ni", "Ni", "Ni", "Ni", "Ni", "Ni", "Ni", "Ni", "Ni", "Ni", "Ni", "Ni", "Ni", "Ni", "Ni", "Ni", "V", "V", "V", "V", "V", "V", "V", "V", "Ni", "Ni", "Ni", "Ni", "Ni", "Ni", "Ni", "Ni"], "cartesian_positions_angstrom": [[-5.059, -0.092, -15.984], [-6.018, 3.999, -15.958], [-6.472, -7.627, -15.926], [-7.48, -3.538, -15.918], [-1.678, -0.782, -15.945], [-3.119, -8.313, -15.895], [-8.465, 0.583, -15.925], [-4.105, -4.216, -15.897], [-8.026, 2.863, -15.213], [-4.583, 2.156, -15.21], [-3.679, -1.922, -15.204], [-7.048, -1.25, -15.161], [-5.087, -9.479, -15.111], [-9.467, -4.702, -15.103], [-2.693, -6.048, -15.093], [-6.067, -5.384, -15.085], [-6.595, 1.038, -14.471], [-2.283, -3.747, -14.394], [-9.006, -2.419, -14.351], [-3.205, 0.349, -14.403], [-5.658, -3.086, -14.364], [-8.028, -6.508, -14.37], [-4.631, -7.204, -14.292], [-7.573, 5.096, -14.317], [-6.103, 3.193, -13.66], [-5.244, -0.789, -13.583], [-6.586, -8.348, -13.545], [-1.886, -1.566, -13.54], [-7.652, -4.296, -13.498], [-11.01, -3.639, -13.481], [-8.582, -0.092, -13.498], [-4.288, -4.957, -13.402], [-8.14, 2.186, -12.788], [-3.914, -2.658, -12.773], [-7.162, -2.021, -12.736], [-4.617, 1.373, -12.682], [-2.782, -6.851, -12.576], [-9.608, -5.657, -12.574], [-1.491, 0.55, -12.592], [-6.434, -6.179, -12.29], [-3.52, -0.597, -12.139], [-8.16, -7.438, -12.081], [-7.774, 4.241, -12.037], [-6.697, 0.396, -11.954], [-2.393, -4.394, -11.863], [-9.208, -3.36, -11.825], [-5.879, -3.815, -11.785], [-4.881, -8.286, -11.757], [-4.439, -6.04, -11.413], [-8.594, -1.076, -11.39], [-6.196, 2.787, -11.284], [-1.746, 1.418, -9.792], [-7.58, -5.656, -9.907], [-3.778, 0.141, -9.834], [-7.664, 5.357, -9.818], [-9.549, -4.304, -9.703], [-5.906, 1.274, -9.711], [-2.045, -3.973, -9.543], [-5.928, -3.986, -9.436], [-7.969, 0.051, -9.381], [-3.985, -5.242, -9.266], [-9.649, -2.849, -7.76], [-5.757, -8.27, -7.757], [-5.818, 2.711, -7.772], [-7.699, -6.942, -7.865], [-3.883, -1.21, -7.821], [-1.982, -2.575, -7.692], [-5.815, -2.579, -7.631], [-7.718, 4.111, -7.789], [-3.833, -6.926, -7.672], [-7.815, -1.382, -7.587], [-3.874, 0.034, -5.795], [-5.79, -4.105, -5.813], [-7.711, -5.528, -5.874], [-5.817, 1.381, -5.81], [-7.723, 5.453, -5.813], [-1.966, -4.05, -5.822], [-3.857, -5.479, -5.78], [-1.916, 1.349, -5.802], [-7.78, 0.059, -5.735], [-9.649, -4.155, -5.803], [-5.804, -8.208, -3.869], [-3.869, -1.368, -3.869], [-5.804, -2.736, -3.869], [-7.738, -6.84, -3.869], [-9.673, -2.736, -3.869], [-7.738, 4.104, -3.869], [-1.935, -2.736, -3.869], [-3.869, -6.84, -3.869], [-5.804, 2.736, -3.869], [-7.738, -1.368, -3.869], [-3.869, -5.472, -1.935], [-1.935, 1.368, -1.935], [-3.869, 0.0, -1.935], [-5.804, -4.104, -1.935], [-7.738, 0.0, -1.935], [-9.673, -4.104, -1.935], [-7.738, 5.472, -1.935], [-1.935, -4.104, -1.935], [-7.738, -5.472, -1.935], [-5.804, 1.368, -1.935], [-1.935, -2.736, 0.0], [-3.869, -6.84, 0.0], [-5.804, -8.208, 0.0], [-3.869, -1.368, 0.0], [-5.804, 2.736, 0.0], [-7.738, -1.368, 0.0], [-9.673, -2.736, 0.0], [-7.738, 4.104, 0.0], [-5.804, -2.736, 0.0], [-7.738, -6.84, 0.0], [-7.738, 5.472, 1.935], [-1.935, -4.104, 1.935], [-3.869, -5.472, 1.935], [-1.935, 1.368, 1.935], [-7.738, -5.472, 1.935], [-5.804, 1.368, 1.935], [-7.738, 0.0, 1.935], [-9.673, -4.104, 1.935], [-3.869, 0.0, 1.935], [-5.804, -4.104, 1.935], [-9.673, -2.736, 3.869], [-7.738, 4.104, 3.869], [-1.935, -2.736, 3.869], [-3.869, -6.84, 3.869], [-5.804, -2.736, 3.869], [-7.738, -6.84, 3.869], [-5.804, 2.736, 3.869], [-7.738, -1.368, 3.869], [-5.804, -8.208, 3.869], [-3.869, -1.368, 3.869], [-7.743, -0.001, 5.808], [-9.677, -4.087, 5.835], [-7.728, 5.468, 5.798], [-1.939, -4.107, 5.805], [-3.874, -0.007, 5.803], [-5.814, -4.102, 5.814], [-7.75, -5.464, 5.792], [-5.799, 1.362, 5.822], [-3.876, -5.466, 5.794], [-1.935, 1.351, 5.774], [-7.71, 4.057, 7.704], [-3.89, -6.835, 7.735], [-3.882, -1.388, 7.736], [-7.739, -6.827, 7.728], [-7.76, -1.347, 7.769], [-5.813, -8.213, 7.679], [-5.832, -2.717, 7.741], [-1.938, -2.735, 7.734], [-9.691, -2.728, 7.79], [-5.777, 2.704, 7.781], [-3.917, -5.393, 9.606], [-1.913, 1.229, 9.501], [-7.739, -5.408, 9.627], [-7.712, 5.381, 9.641], [-3.884, -0.042, 9.676], [-7.748, 0.04, 9.698], [-1.963, -4.1, 9.674], [-5.831, -4.018, 9.732], [-5.769, 1.348, 9.754], [-9.719, -4.112, 9.766], [-7.579, -6.948, 11.399], [-5.691, -8.323, 11.338], [-7.704, 3.891, 11.483], [-3.966, -6.726, 11.55], [-7.843, -1.295, 11.634], [-3.854, -1.324, 11.694], [-1.982, -2.821, 11.672], [-9.74, -2.68, 11.675], [-5.868, -2.624, 11.7], [-5.746, 2.593, 11.824], [-5.79, -5.864, 12.807], [-5.001, -9.804, 13.122], [-7.241, 4.562, 13.664], [-7.811, -6.902, 13.73], [-3.047, -0.316, 13.721], [-6.064, 0.827, 13.71], [-4.362, -7.522, 13.826], [-2.038, -4.049, 13.771], [-5.464, -3.687, 13.84], [-8.884, -3.324, 13.9], [-5.219, -1.256, 13.998], [-8.157, -0.606, 13.957], [-10.845, -4.032, 14.307], [-3.883, -5.264, 14.284], [-5.788, 2.824, 14.412], [-6.412, -8.788, 14.465], [-7.314, -4.695, 14.426], [-1.542, -2.052, 14.534], [-7.822, 1.59, 14.925], [-3.684, -2.983, 15.05], [-10.092, -1.76, 15.114], [-7.076, -2.426, 15.155], [-1.129, 0.235, 15.206], [-9.347, -5.833, 15.217], [-4.482, 0.915, 15.238], [-5.928, -6.506, 15.282], [-6.525, -0.206, 15.96], [-2.105, -4.944, 15.935], [-7.419, 3.856, 16.036], [-7.918, -7.724, 16.077], [-4.517, -8.413, 16.089], [-5.522, -4.263, 16.065], [-3.11, -0.89, 16.085], [-8.951, -3.658, 16.111], [-5.131, -1.98, 16.716], [-4.057, -6.132, 16.729], [-1.696, -2.718, 16.798], [-6.043, 2.053, 16.806], [-10.905, -4.803, 16.826], [-2.647, 1.389, 16.834], [-7.496, -5.465, 16.844], [-8.471, -1.324, 16.832], [-8.029, 0.934, 17.561], [-3.681, -3.846, 17.571], [-1.252, -0.468, 17.619], [-9.475, -6.618, 17.631], [-6.065, -7.295, 17.634], [-4.649, 0.234, 17.624], [-10.446, -2.503, 17.632], [-7.075, -3.184, 17.627], [-2.282, -5.692, 18.362], [-7.589, 3.17, 18.404], [-9.05, -4.359, 18.441], [-6.636, -0.914, 18.382], [-4.198, 2.492, 18.423], [-5.639, -5.034, 18.398], [-3.254, -1.614, 18.407], [-4.68, -9.152, 18.437], [-1.842, -3.459, 19.192], [-11.026, -5.527, 19.229], [-8.618, -2.084, 19.206], [-6.193, 1.33, 19.204], [-7.63, -6.203, 19.226], [-5.234, -2.765, 19.181], [-2.803, 0.637, 19.217], [-4.245, -6.878, 19.205], [-1.407, -1.208, 19.997], [-10.593, -3.261, 20.018], [-8.182, 0.173, 19.981], [-5.75, 3.582, 20.012], [-7.204, -3.945, 20.001], [-4.793, -0.519, 20.002], [-6.226, -8.049, 20.013], [-3.83, -4.615, 19.984], [-3.391, -2.363, 20.785], [-4.829, -9.898, 20.817], [-10.16, -0.99, 20.788], [-7.741, 2.426, 20.789], [-9.186, -5.109, 20.819], [-6.782, -1.676, 20.784], [-4.347, 1.738, 20.801], [-5.797, -5.79, 20.804], [-1.993, -4.212, 21.583], [-7.298, 4.67, 21.615], [-8.761, -2.848, 21.606], [-6.345, 0.578, 21.584], [-7.777, -6.958, 21.615], [-5.378, -3.527, 21.586], [-2.946, -0.112, 21.595], [-4.394, -7.639, 21.615], [-1.549, -1.961, 22.392], [-10.736, -4.021, 22.422], [-8.335, -0.589, 22.391], [-5.899, 2.824, 22.404], [-7.357, -4.703, 22.411], [-4.939, -1.271, 22.38], [-6.372, -8.808, 22.414], [-3.977, -5.382, 22.403], [-1.101, 0.288, 23.211], [-10.315, -1.757, 23.203], [-7.896, 1.676, 23.172], [-9.339, -5.873, 23.221], [-6.933, -2.436, 23.18], [-4.488, 0.984, 23.182], [-5.947, -6.554, 23.216], [-3.537, -3.118, 23.17], [-3.081, -0.859, 23.966], [-4.535, -8.395, 24.029], [-2.149, -4.965, 23.971], [-7.45, 3.922, 24.007], [-8.909, -3.604, 24.008], [-6.492, -0.173, 23.952], [-7.921, -7.71, 23.999], [-5.528, -4.286, 23.98]]}, "structure_relaxed_in_r2scan": {"lattice_angstrom": [[-7.738, 5.472, 0.0], [-3.869, -10.944, 0.0], [-0.021, -1.904, 40.755]], "species": ["Ni", "Ni", "Ni", "Ni", "Ni", "Ni", "Ni", "Ni", "Ni", "Ni", "Ni", "Ni", "Ni", "Ni", "Ni", "Ni", "V", "V", "V", "V", "V", "V", "V", "V", "Ni", "Ni", "Ni", "Ni", "Ni", "Ni", "Ni", "Ni", "Ni", "Ni", "Ni", "Ni", "Ni", "Ni", "Ni", "Ni", "P", "P", "P", "Al", "Al", "Al", "Al", "Al", "P", "P", "Ni", "P", "Al", "Al", "Al", "P", "P", "P", "P", "Al", "Al", "Al", "Al", "Al", "P", "P", "Al", "Al", "P", "P", "P", "Al", "P", "Al", "P", "Al", "P", "Al", "P", "Al", "P", "Al", "P", "Al", "P", "Al", "P", "Al", "P", "Al", "P", "Al", "P", "Al", "P", "Al", "P", "Al", "P", "Al", "P", "Al", "P", "Al", "P", "Al", "P", "Al", "P", "Al", "P", "Al", "P", "Al", "P", "Al", "P", "Al", "P", "Al", "P", "Al", "P", "Al", "P", "Al", "P", "Al", "P", "Al", "P", "Al", "P", "Al", "P", "Al", "P", "Al", "P", "Al", "P", "P", "P", "P", "P", "P", "Al", "Al", "Al", "Al", "Al", "Al", "P", "Al", "Al", "Al", "Al", "P", "P", "P", "P", "P", "Al", "P", "P", "P", "P", "Al", "Al", "Al", "Al", "Ni", "P", "Al", "Al", "Al", "P", "Al", "P", "P", "P", "Ni", "Al", "Ni", "Ni", "Ni", "Ni", "Ni", "Ni", "Ni", "Ni", "Ni", "Ni", "Ni", "Ni", "Ni", "Ni", "Ni", "Ni", "Ni", "Ni", "Ni", "Ni", "Ni", "Ni", "V", "V", "V", "V", "V", "V", "V", "V", "Ni", "Ni", "Ni", "Ni", "Ni", "Ni", "Ni", "Ni", "Ni", "Ni", "Ni", "Ni", "Ni", "Ni", "Ni", "Ni", "Ni", "Ni", "Ni", "Ni", "Ni", "Ni", "Ni", "Ni", "V", "V", "V", "V", "V", "V", "V", "V", "Ni", "Ni", "Ni", "Ni", "Ni", "Ni", "Ni", "Ni", "Ni", "Ni", "Ni", "Ni", "Ni", "Ni", "Ni", "Ni", "Ni", "Ni", "Ni", "Ni", "Ni", "Ni", "Ni", "Ni", "V", "V", "V", "V", "V", "V", "V", "V", "Ni", "Ni", "Ni", "Ni", "Ni", "Ni", "Ni", "Ni"], "cartesian_positions_angstrom": [[-5.058, -0.101, -15.992], [-6.028, 3.996, -15.963], [-6.485, -7.633, -15.943], [-7.476, -3.551, -15.934], [-1.683, -0.788, -15.948], [-3.123, -8.32, -15.914], [-8.465, 0.574, -15.937], [-4.108, -4.228, -15.91], [-8.03, 2.859, -15.2], [-4.592, 2.154, -15.193], [-3.68, -1.927, -15.192], [-7.043, -1.258, -15.169], [-5.091, -9.475, -15.103], [-9.47, -4.706, -15.099], [-2.7, -6.055, -15.108], [-6.067, -5.39, -15.078], [-6.6, 1.022, -14.475], [-2.289, -3.76, -14.392], [-9.01, -2.426, -14.365], [-3.205, 0.358, -14.421], [-5.667, -3.095, -14.365], [-8.034, -6.506, -14.393], [-4.635, -7.208, -14.306], [-7.577, 5.104, -14.346], [-6.102, 3.211, -13.642], [-5.239, -0.782, -13.583], [-6.593, -8.331, -13.536], [-1.897, -1.57, -13.516], [-7.66, -4.286, -13.499], [-11.007, -3.63, -13.482], [-8.59, -0.087, -13.525], [-4.279, -4.934, -13.403], [-8.128, 2.181, -12.814], [-3.919, -2.637, -12.778], [-7.159, -2.015, -12.738], [-4.634, 1.391, -12.69], [-2.799, -6.84, -12.591], [-9.612, -5.622, -12.566], [-1.468, 0.572, -12.634], [-6.462, -6.15, -12.283], [-3.516, -0.56, -12.14], [-8.19, -7.405, -12.086], [-7.767, 4.248, -12.066], [-6.716, 0.398, -11.963], [-2.364, -4.346, -11.857], [-9.209, -3.328, -11.824], [-5.868, -3.776, -11.783], [-4.893, -8.277, -11.748], [-4.46, -6.037, -11.432], [-8.607, -1.07, -11.393], [-6.212, 2.795, -11.254], [-1.733, 1.389, -9.788], [-7.565, -5.669, -9.918], [-3.768, 0.133, -9.828], [-7.648, 5.323, -9.813], [-9.543, -4.323, -9.713], [-5.898, 1.258, -9.699], [-2.063, -3.985, -9.524], [-5.932, -3.994, -9.438], [-7.974, 0.056, -9.394], [-3.994, -5.267, -9.277], [-9.644, -2.861, -7.783], [-5.751, -8.282, -7.763], [-5.805, 2.701, -7.774], [-7.693, -6.946, -7.87], [-3.88, -1.213, -7.815], [-1.983, -2.585, -7.684], [-5.81, -2.583, -7.635], [-7.71, 4.098, -7.777], [-3.83, -6.934, -7.668], [-7.812, -1.386, -7.599], [-3.872, 0.033, -5.8], [-5.794, -4.105, -5.807], [-7.711, -5.533, -5.887], [-5.817, 1.379, -5.805], [-7.716, 5.453, -5.818], [-1.966, -4.053, -5.812], [-3.859, -5.48, -5.788], [-1.913, 1.348, -5.798], [-7.78, 0.052, -5.748], [-9.645, -4.152, -5.805], [-5.804, -8.208, -3.869], [-3.869, -1.368, -3.869], [-5.804, -2.736, -3.869], [-7.738, -6.84, -3.869], [-9.673, -2.736, -3.869], [-7.738, 4.104, -3.869], [-1.935, -2.736, -3.869], [-3.869, -6.84, -3.869], [-5.804, 2.736, -3.869], [-7.738, -1.368, -3.869], [-3.869, -5.472, -1.935], [-1.935, 1.368, -1.935], [-3.869, 0.0, -1.935], [-5.804, -4.104, -1.935], [-7.738, 0.0, -1.935], [-9.673, -4.104, -1.935], [-7.738, 5.472, -1.935], [-1.935, -4.104, -1.935], [-7.738, -5.472, -1.935], [-5.804, 1.368, -1.935], [-1.935, -2.736, 0.0], [-3.869, -6.84, 0.0], [-5.804, -8.208, 0.0], [-3.869, -1.368, 0.0], [-5.804, 2.736, 0.0], [-7.738, -1.368, 0.0], [-9.673, -2.736, 0.0], [-7.738, 4.104, 0.0], [-5.804, -2.736, 0.0], [-7.738, -6.84, 0.0], [-7.738, 5.472, 1.935], [-1.935, -4.104, 1.935], [-3.869, -5.472, 1.935], [-1.935, 1.368, 1.935], [-7.738, -5.472, 1.935], [-5.804, 1.368, 1.935], [-7.738, 0.0, 1.935], [-9.673, -4.104, 1.935], [-3.869, 0.0, 1.935], [-5.804, -4.104, 1.935], [-9.673, -2.736, 3.869], [-7.738, 4.104, 3.869], [-1.935, -2.736, 3.869], [-3.869, -6.84, 3.869], [-5.804, -2.736, 3.869], [-7.738, -6.84, 3.869], [-5.804, 2.736, 3.869], [-7.738, -1.368, 3.869], [-5.804, -8.208, 3.869], [-3.869, -1.368, 3.869], [-7.742, 0.0, 5.813], [-9.676, -4.081, 5.835], [-7.726, 5.47, 5.804], [-1.938, -4.104, 5.803], [-3.872, -0.004, 5.807], [-5.815, -4.098, 5.81], [-7.75, -5.464, 5.795], [-5.799, 1.367, 5.823], [-3.876, -5.464, 5.796], [-1.934, 1.357, 5.781], [-7.708, 4.061, 7.704], [-3.896, -6.827, 7.731], [-3.876, -1.387, 7.73], [-7.74, -6.816, 7.729], [-7.757, -1.343, 7.766], [-5.817, -8.209, 7.698], [-5.827, -2.709, 7.737], [-1.933, -2.734, 7.74], [-9.693, -2.718, 7.797], [-5.773, 2.709, 7.792], [-3.918, -5.386, 9.605], [-1.92, 1.23, 9.523], [-7.739, -5.379, 9.619], [-7.715, 5.385, 9.648], [-3.886, -0.053, 9.683], [-7.735, 0.052, 9.698], [-1.959, -4.097, 9.674], [-5.827, -3.996, 9.726], [-5.755, 1.36, 9.766], [-9.725, -4.094, 9.764], [-7.576, -6.91, 11.374], [-5.71, -8.303, 11.354], [-7.704, 3.882, 11.468], [-3.972, -6.739, 11.528], [-7.829, -1.269, 11.636], [-3.844, -1.329, 11.704], [-1.976, -2.824, 11.677], [-9.718, -2.647, 11.665], [-5.867, -2.614, 11.708], [-5.73, 2.64, 11.824], [-5.769, -5.862, 12.8], [-4.959, -9.814, 13.109], [-7.262, 4.541, 13.67], [-7.776, -6.916, 13.719], [-3.027, -0.275, 13.722], [-6.097, 0.787, 13.757], [-4.358, -7.525, 13.848], [-2.031, -4.02, 13.797], [-5.445, -3.673, 13.862], [-8.891, -3.357, 13.849], [-5.186, -1.287, 14.04], [-8.2, -0.592, 13.967], [-10.847, -4.053, 14.345], [-3.878, -5.262, 14.276], [-5.768, 2.818, 14.342], [-6.394, -8.806, 14.441], [-7.3, -4.692, 14.412], [-1.556, -2.017, 14.507], [-7.827, 1.602, 14.944], [-3.659, -3.01, 15.103], [-10.068, -1.78, 15.094], [-7.122, -2.417, 15.128], [-1.137, 0.242, 15.247], [-9.334, -5.863, 15.198], [-4.478, 0.908, 15.244], [-5.93, -6.514, 15.278], [-6.517, -0.226, 15.958], [-2.111, -4.982, 15.946], [-7.42, 3.851, 16.029], [-7.909, -7.748, 16.063], [-4.522, -8.427, 16.095], [-5.528, -4.28, 16.054], [-3.132, -0.905, 16.079], [-8.959, -3.692, 16.082], [-5.147, -2.0, 16.718], [-4.063, -6.14, 16.723], [-1.692, -2.726, 16.781], [-6.047, 2.05, 16.78], [-10.899, -4.814, 16.829], [-2.652, 1.379, 16.826], [-7.498, -5.473, 16.836], [-8.472, -1.331, 16.821], [-8.026, 0.926, 17.564], [-3.678, -3.854, 17.574], [-1.256, -0.477, 17.621], [-9.474, -6.628, 17.621], [-6.07, -7.297, 17.627], [-4.662, 0.222, 17.616], [-10.446, -2.51, 17.621], [-7.087, -3.194, 17.613], [-2.283, -5.696, 18.37], [-7.592, 3.165, 18.407], [-9.055, -4.369, 18.445], [-6.636, -0.918, 18.388], [-4.204, 2.486, 18.422], [-5.642, -5.034, 18.4], [-3.256, -1.619, 18.414], [-4.684, -9.156, 18.447], [-1.843, -3.463, 19.195], [-11.034, -5.534, 19.23], [-8.619, -2.092, 19.207], [-6.195, 1.327, 19.207], [-7.633, -6.207, 19.223], [-5.235, -2.775, 19.183], [-2.809, 0.632, 19.218], [-4.248, -6.883, 19.204], [-1.41, -1.21, 19.998], [-10.594, -3.261, 20.011], [-8.181, 0.167, 19.976], [-5.752, 3.583, 20.008], [-7.206, -3.945, 19.998], [-4.795, -0.521, 19.999], [-6.232, -8.047, 20.011], [-3.828, -4.62, 19.987], [-3.392, -2.359, 20.792], [-4.834, -9.892, 20.822], [-10.159, -0.99, 20.796], [-7.741, 2.431, 20.793], [-9.188, -5.103, 20.826], [-6.782, -1.673, 20.791], [-4.352, 1.741, 20.806], [-5.8, -5.784, 20.811], [-1.992, -4.203, 21.593], [-7.301, 4.677, 21.621], [-8.761, -2.841, 21.613], [-6.347, 0.587, 21.593], [-7.783, -6.951, 21.623], [-5.376, -3.52, 21.595], [-2.95, -0.103, 21.604], [-4.397, -7.631, 21.621], [-1.551, -1.952, 22.399], [-10.736, -4.014, 22.426], [-8.336, -0.583, 22.403], [-5.904, 2.833, 22.412], [-7.357, -4.695, 22.42], [-4.942, -1.265, 22.389], [-6.378, -8.801, 22.419], [-3.975, -5.377, 22.417], [-1.103, 0.308, 23.216], [-10.315, -1.746, 23.211], [-7.898, 1.688, 23.179], [-9.338, -5.857, 23.224], [-6.93, -2.424, 23.189], [-4.491, 0.997, 23.191], [-5.945, -6.54, 23.22], [-3.538, -3.106, 23.177], [-3.08, -0.843, 23.982], [-4.538, -8.384, 24.04], [-2.148, -4.948, 23.992], [-7.454, 3.939, 24.019], [-8.905, -3.598, 24.02], [-6.491, -0.157, 23.97], [-7.924, -7.697, 24.013], [-5.524, -4.271, 23.995]]}}, {"contact_face": "(101)", "contact_strains_percent": [6.7, -4.5], "area_angstrom2": 84.7, "formula": "Al52Ni84P52V24", "electron_barrier_eV": 0.83, "hole_barrier_eV": 1.43, "interface_energy_J_per_m2": 0.8, "k_mesh": [4, 2, 1], "largest_force_eV_per_angstrom": 0.063, "relaxation_settled": true, "thickest_mixed_layer_angstrom": 1.5, "contact_atoms": 108, "contact_atoms_over_3.6_angstrom_from_the_semiconductors": 61, "structure_from_the_learned_potential": {"lattice_angstrom": [[3.869, 5.472, 0.0], [-11.608, 5.472, 0.0], [2.985, -2.548, 38.628]], "species": ["Ni", "Ni", "Ni", "Ni", "Ni", "Ni", "Ni", "Ni", "Ni", "Ni", "Ni", "Ni", "V", "V", "V", "V", "V", "V", "Ni", "Ni", "Ni", "Ni", "Ni", "Ni", "Ni", "Ni", "Ni", "Ni", "Ni", "Al", "P", "P", "P", "Al", "Al", "Al", "P", "P", "P", "Al", "Al", "P", "P", "Al", "Al", "Al", "Al", "Al", "Al", "P", "P", "P", "P", "Al", "P", "Al", "P", "Al", "P", "Al", "P", "Al", "P", "Al", "P", "Al", "P", "Al", "P", "Al", "P", "Al", "P", "Al", "P", "Al", "P", "Al", "P", "Al", "P", "Al", "P", "Al", "P", "Al", "P", "Al", "P", "Al", "P", "Al", "P", "Al", "P", "Al", "P", "Al", "P", "Al", "P", "Al", "P", "Al", "P", "Al", "P", "Al", "P", "P", "P", "P", "P", "Al", "Al", "Al", "Al", "Al", "Al", "P", "P", "Al", "P", "Al", "P", "Ni", "Ni", "P", "P", "Al", "P", "Al", "Al", "P", "Ni", "Al", "Ni", "Ni", "Ni", "Ni", "Ni", "Ni", "Ni", "Ni", "Ni", "Ni", "Ni", "Ni", "Ni", "Ni", "Ni", "Ni", "V", "V", "V", "V", "V", "V", "Ni", "Ni", "Ni", "Ni", "Ni", "Ni", "Ni", "Ni", "Ni", "Ni", "Ni", "Ni", "Ni", "Ni", "Ni", "Ni", "Ni", "Ni", "V", "V", "V", "V", "V", "V", "Ni", "Ni", "Ni", "Ni", "Ni", "Ni", "Ni", "Ni", "Ni", "Ni", "Ni", "Ni", "Ni", "Ni", "Ni", "Ni", "Ni", "Ni", "V", "V", "V", "V", "V", "V", "Ni", "Ni", "Ni", "Ni", "Ni", "Ni"], "cartesian_positions_angstrom": [[0.274, 6.601, -15.745], [-0.313, 2.043, -15.717], [-2.96, 5.655, -15.695], [-8.753, 8.377, -15.704], [-6.186, 4.716, -15.679], [-5.528, 9.309, -15.679], [0.876, 4.163, -14.976], [-4.975, 6.9, -14.964], [-2.323, 3.232, -14.965], [-7.52, 10.476, -14.927], [-1.785, 7.724, -14.889], [-8.143, 5.912, -14.857], [-4.348, 4.32, -14.245], [-1.081, 5.32, -14.205], [2.096, 6.255, -14.234], [-10.146, 7.055, -14.174], [-6.966, 8.052, -14.146], [-3.77, 8.906, -14.139], [-3.774, 2.039, -13.393], [-9.027, 9.194, -13.344], [-0.468, 2.885, -13.348], [-3.317, 6.514, -13.274], [-6.185, 5.708, -13.266], [-5.734, 10.124, -13.192], [-0.099, 0.469, -12.601], [0.718, 5.19, -12.577], [-2.51, 4.171, -12.588], [-5.899, 3.315, -12.536], [-8.277, 6.91, -12.486], [-5.278, 7.695, -12.079], [-7.709, 4.715, -11.989], [-4.414, 4.954, -11.918], [-7.445, 9.373, -11.869], [-1.389, 6.527, -11.834], [-2.044, 1.861, -11.762], [1.224, 2.544, -11.689], [-0.705, 4.044, -11.311], [-9.723, 6.881, -9.704], [-5.741, 7.068, -9.739], [-7.707, 10.832, -9.815], [-7.673, 5.661, -9.776], [-1.928, 6.805, -9.569], [1.889, 6.613, -9.546], [-3.943, 5.566, -9.622], [-0.086, 5.346, -9.414], [-1.964, 2.654, -7.714], [-9.648, 8.176, -7.704], [-5.762, 8.313, -7.75], [-1.947, 8.286, -7.736], [-7.707, 4.228, -7.832], [-3.856, 4.091, -7.779], [-7.736, 9.574, -7.777], [-0.02, 3.965, -7.576], [-7.702, 5.493, -5.807], [-5.773, 6.877, -5.842], [-3.865, 5.474, -5.812], [-1.948, 6.863, -5.828], [-0.004, -0.01, -5.817], [-9.658, 6.811, -5.789], [-0.029, 5.471, -5.763], [-1.958, 1.331, -5.774], [-5.804, 8.208, -3.869], [-7.738, 4.104, -3.869], [-5.804, 2.736, -3.869], [-3.869, 4.104, -3.869], [1.935, 2.736, -3.869], [-7.738, 9.576, -3.869], [-1.935, 2.736, -3.869], [0.0, 4.104, -3.869], [-7.738, 5.472, -1.935], [-5.804, 6.84, -1.935], [-3.869, 5.472, -1.935], [-1.935, 6.84, -1.935], [0.0, 0.0, -1.935], [-9.673, 6.84, -1.935], [0.0, 5.472, -1.935], [-1.935, 1.368, -1.935], [-5.804, 8.208, 0.0], [-7.738, 4.104, 0.0], [-5.804, 2.736, 0.0], [-3.869, 4.104, 0.0], [1.935, 2.736, 0.0], [-7.738, 9.576, 0.0], [-1.935, 2.736, 0.0], [0.0, 4.104, 0.0], [-7.738, 5.472, 1.935], [-5.804, 6.84, 1.935], [-3.869, 5.472, 1.935], [-1.935, 6.84, 1.935], [0.0, 0.0, 1.935], [-9.673, 6.84, 1.935], [0.0, 5.472, 1.935], [-1.935, 1.368, 1.935], [-5.804, 8.208, 3.869], [-7.738, 4.104, 3.869], [-5.804, 2.736, 3.869], [-3.869, 4.104, 3.869], [1.935, 2.736, 3.869], [-7.738, 9.576, 3.869], [-1.935, 2.736, 3.869], [0.0, 4.104, 3.869], [-7.745, 5.512, 5.745], [-5.786, 6.823, 5.782], [-3.859, 5.435, 5.837], [-1.934, 6.82, 5.806], [-0.012, 0.019, 5.779], [-9.692, 6.868, 5.832], [-0.009, 5.455, 5.832], [-1.948, 1.366, 5.824], [-7.716, 4.082, 7.608], [-7.743, 9.561, 7.686], [-3.852, 4.057, 7.807], [-0.064, 4.124, 7.832], [-5.783, 8.246, 7.656], [-9.717, 8.287, 7.747], [-1.93, 8.193, 7.727], [-1.943, 2.661, 7.821], [-7.694, 5.622, 9.328], [-7.66, 10.909, 9.599], [-5.727, 6.854, 9.526], [-9.66, 6.867, 9.624], [-3.877, 5.389, 9.787], [-2.041, 6.912, 9.739], [-0.085, 5.423, 9.855], [-1.93, 1.266, 9.78], [-4.32, 2.222, 11.073], [-1.918, 2.887, 11.254], [-7.391, 4.79, 11.486], [-7.035, 9.655, 11.536], [-6.103, 7.267, 11.834], [-3.628, 4.157, 11.939], [-2.825, 7.983, 11.928], [-9.487, 6.501, 11.973], [-0.234, 4.239, 12.048], [-2.113, 5.67, 12.531], [1.102, 6.541, 12.602], [-5.054, 9.308, 12.621], [-5.552, 4.788, 12.638], [0.081, 2.129, 12.737], [-8.14, 8.364, 12.79], [1.539, 4.181, 13.405], [-7.573, 5.993, 13.379], [-7.102, 10.637, 13.462], [-0.9, 7.884, 13.466], [-4.316, 6.905, 13.453], [-1.869, 3.292, 13.584], [-0.439, 5.456, 14.244], [-3.749, 4.62, 14.239], [-7.03, 3.596, 14.248], [-9.639, 7.226, 14.286], [-6.319, 8.118, 14.322], [-1.256, 0.871, 14.38], [-2.464, 6.684, 14.929], [0.035, 3.0, 15.016], [-9.046, 4.812, 15.014], [-5.774, 5.723, 15.038], [-8.359, 9.329, 15.097], [-3.171, 2.082, 15.18], [-7.786, 6.865, 15.8], [-5.172, 3.302, 15.799], [-4.499, 7.798, 15.825], [-11.001, 5.948, 15.857], [-1.948, 4.198, 15.85], [1.267, 5.027, 15.88], [-0.746, 6.256, 16.611], [-1.356, 1.72, 16.676], [-3.925, 5.412, 16.587], [-6.517, 8.996, 16.622], [-7.196, 4.457, 16.589], [-9.793, 8.066, 16.633], [-0.17, 3.826, 17.437], [3.067, 4.721, 17.439], [-3.389, 2.944, 17.427], [-5.958, 6.578, 17.385], [-2.706, 7.509, 17.39], [-9.186, 5.653, 17.408], [0.422, 1.359, 18.23], [-7.961, 7.762, 18.173], [1.062, 5.929, 18.2], [-5.373, 4.149, 18.163], [-2.162, 5.03, 18.211], [-4.706, 8.676, 18.186], [1.645, 3.469, 18.991], [-6.709, 9.862, 18.98], [-1.584, 2.566, 19.001], [-4.14, 6.232, 18.96], [-0.919, 7.125, 18.978], [-7.362, 5.315, 18.957], [-0.361, 4.687, 19.776], [2.871, 5.584, 19.775], [-3.587, 3.783, 19.777], [-6.138, 7.439, 19.748], [-2.903, 8.344, 19.762], [-9.363, 6.523, 19.764], [0.214, 2.241, 20.572], [-8.142, 8.646, 20.546], [0.867, 6.808, 20.57], [-5.577, 5.002, 20.552], [-2.362, 5.906, 20.572], [-4.897, 9.561, 20.558], [-6.902, 10.745, 21.322], [-7.553, 6.201, 21.315], [1.434, 4.35, 21.338], [-1.118, 7.998, 21.354], [-1.786, 3.441, 21.356], [-4.344, 7.092, 21.33], [-9.557, 7.402, 22.108], [-6.316, 8.304, 22.103], [-1.195, 0.954, 22.12], [-3.79, 4.626, 22.137], [-0.547, 5.547, 22.124], [-6.957, 3.702, 22.139]]}, "structure_relaxed_in_r2scan": {"lattice_angstrom": [[3.869, 5.472, 0.0], [-11.608, 5.472, 0.0], [2.986, -2.517, 38.631]], "species": ["Ni", "Ni", "Ni", "Ni", "Ni", "Ni", "Ni", "Ni", "Ni", "Ni", "Ni", "Ni", "V", "V", "V", "V", "V", "V", "Ni", "Ni", "Ni", "Ni", "Ni", "Ni", "Ni", "Ni", "Ni", "Ni", "Ni", "Al", "P", "P", "P", "Al", "Al", "Al", "P", "P", "P", "Al", "Al", "P", "P", "Al", "Al", "Al", "Al", "Al", "Al", "P", "P", "P", "P", "Al", "P", "Al", "P", "Al", "P", "Al", "P", "Al", "P", "Al", "P", "Al", "P", "Al", "P", "Al", "P", "Al", "P", "Al", "P", "Al", "P", "Al", "P", "Al", "P", "Al", "P", "Al", "P", "Al", "P", "Al", "P", "Al", "P", "Al", "P", "Al", "P", "Al", "P", "Al", "P", "Al", "P", "Al", "P", "Al", "P", "Al", "P", "Al", "P", "P", "P", "P", "P", "Al", "Al", "Al", "Al", "Al", "Al", "P", "P", "Al", "P", "Al", "P", "Ni", "Ni", "P", "P", "Al", "P", "Al", "Al", "P", "Ni", "Al", "Ni", "Ni", "Ni", "Ni", "Ni", "Ni", "Ni", "Ni", "Ni", "Ni", "Ni", "Ni", "Ni", "Ni", "Ni", "Ni", "V", "V", "V", "V", "V", "V", "Ni", "Ni", "Ni", "Ni", "Ni", "Ni", "Ni", "Ni", "Ni", "Ni", "Ni", "Ni", "Ni", "Ni", "Ni", "Ni", "Ni", "Ni", "V", "V", "V", "V", "V", "V", "Ni", "Ni", "Ni", "Ni", "Ni", "Ni", "Ni", "Ni", "Ni", "Ni", "Ni", "Ni", "Ni", "Ni", "Ni", "Ni", "Ni", "Ni", "V", "V", "V", "V", "V", "V", "Ni", "Ni", "Ni", "Ni", "Ni", "Ni"], "cartesian_positions_angstrom": [[0.274, 6.612, -15.765], [-0.316, 2.037, -15.739], [-2.981, 5.668, -15.71], [-8.752, 8.366, -15.703], [-6.187, 4.723, -15.683], [-5.521, 9.321, -15.691], [0.871, 4.166, -14.98], [-4.979, 6.916, -14.936], [-2.324, 3.227, -14.976], [-7.524, 10.468, -14.926], [-1.782, 7.735, -14.887], [-8.14, 5.925, -14.865], [-4.336, 4.304, -14.261], [-1.102, 5.335, -14.268], [2.074, 6.257, -14.23], [-10.148, 7.068, -14.19], [-6.966, 8.067, -14.169], [-3.753, 8.913, -14.161], [-3.765, 2.049, -13.384], [-9.038, 9.214, -13.32], [-0.464, 2.855, -13.394], [-3.305, 6.507, -13.27], [-6.176, 5.699, -13.255], [-5.73, 10.157, -13.19], [-0.085, 0.46, -12.629], [0.629, 5.178, -12.621], [-2.462, 4.161, -12.595], [-5.897, 3.31, -12.535], [-8.288, 6.911, -12.536], [-5.277, 7.688, -12.085], [-7.722, 4.729, -12.0], [-4.373, 4.946, -11.945], [-7.436, 9.368, -11.876], [-1.378, 6.488, -11.848], [-2.015, 1.826, -11.755], [1.202, 2.507, -11.688], [-0.695, 3.969, -11.242], [-9.73, 6.878, -9.682], [-5.741, 7.06, -9.746], [-7.716, 10.828, -9.826], [-7.686, 5.662, -9.774], [-1.923, 6.803, -9.575], [1.883, 6.606, -9.529], [-3.934, 5.569, -9.644], [-0.088, 5.34, -9.412], [-1.964, 2.66, -7.721], [-9.65, 8.174, -7.699], [-5.76, 8.305, -7.755], [-1.946, 8.283, -7.752], [-7.707, 4.227, -7.829], [-3.858, 4.099, -7.787], [-7.735, 9.572, -7.779], [-0.019, 3.968, -7.566], [-7.704, 5.49, -5.814], [-5.774, 6.877, -5.838], [-3.863, 5.474, -5.824], [-1.948, 6.873, -5.83], [-0.006, -0.011, -5.827], [-9.659, 6.81, -5.779], [-0.031, 5.478, -5.765], [-1.957, 1.338, -5.773], [-5.804, 8.208, -3.869], [-7.738, 4.104, -3.869], [-5.804, 2.736, -3.869], [-3.869, 4.104, -3.869], [1.935, 2.736, -3.869], [-7.738, 9.576, -3.869], [-1.935, 2.736, -3.869], [0.0, 4.104, -3.869], [-7.738, 5.472, -1.935], [-5.804, 6.84, -1.935], [-3.869, 5.472, -1.935], [-1.935, 6.84, -1.935], [0.0, 0.0, -1.935], [-9.673, 6.84, -1.935], [0.0, 5.472, -1.935], [-1.935, 1.368, -1.935], [-5.804, 8.208, 0.0], [-7.738, 4.104, 0.0], [-5.804, 2.736, 0.0], [-3.869, 4.104, 0.0], [1.935, 2.736, 0.0], [-7.738, 9.576, 0.0], [-1.935, 2.736, 0.0], [0.0, 4.104, 0.0], [-7.738, 5.472, 1.935], [-5.804, 6.84, 1.935], [-3.869, 5.472, 1.935], [-1.935, 6.84, 1.935], [0.0, 0.0, 1.935], [-9.673, 6.84, 1.935], [0.0, 5.472, 1.935], [-1.935, 1.368, 1.935], [-5.804, 8.208, 3.869], [-7.738, 4.104, 3.869], [-5.804, 2.736, 3.869], [-3.869, 4.104, 3.869], [1.935, 2.736, 3.869], [-7.738, 9.576, 3.869], [-1.935, 2.736, 3.869], [0.0, 4.104, 3.869], [-7.743, 5.511, 5.754], [-5.787, 6.831, 5.786], [-3.86, 5.444, 5.834], [-1.929, 6.82, 5.798], [-0.003, 0.014, 5.791], [-9.688, 6.872, 5.826], [-0.007, 5.449, 5.842], [-1.944, 1.36, 5.811], [-7.712, 4.074, 7.608], [-7.742, 9.57, 7.704], [-3.843, 4.068, 7.787], [-0.061, 4.115, 7.836], [-5.786, 8.239, 7.685], [-9.707, 8.282, 7.753], [-1.914, 8.196, 7.719], [-1.945, 2.659, 7.798], [-7.687, 5.617, 9.326], [-7.669, 10.928, 9.623], [-5.712, 6.836, 9.551], [-9.656, 6.851, 9.609], [-3.852, 5.378, 9.779], [-2.029, 6.914, 9.722], [-0.085, 5.41, 9.864], [-1.949, 1.288, 9.754], [-4.322, 2.136, 11.124], [-1.924, 2.899, 11.252], [-7.373, 4.79, 11.489], [-7.021, 9.649, 11.547], [-6.116, 7.277, 11.858], [-3.647, 4.125, 11.94], [-2.807, 7.98, 11.955], [-9.487, 6.542, 11.979], [-0.264, 4.238, 12.1], [-2.13, 5.637, 12.514], [1.13, 6.539, 12.632], [-5.032, 9.317, 12.626], [-5.553, 4.778, 12.654], [0.08, 2.131, 12.751], [-8.145, 8.373, 12.805], [1.535, 4.184, 13.413], [-7.582, 5.96, 13.393], [-7.068, 10.61, 13.49], [-0.882, 7.876, 13.488], [-4.31, 6.882, 13.448], [-1.888, 3.265, 13.589], [-0.469, 5.449, 14.244], [-3.753, 4.627, 14.244], [-7.026, 3.589, 14.26], [-9.633, 7.235, 14.302], [-6.307, 8.121, 14.308], [-1.237, 0.864, 14.384], [-2.468, 6.675, 14.929], [0.03, 2.999, 15.017], [-9.039, 4.799, 15.02], [-5.768, 5.714, 15.034], [-8.361, 9.323, 15.094], [-3.175, 2.061, 15.198], [-7.78, 6.866, 15.796], [-5.168, 3.295, 15.803], [-4.504, 7.794, 15.816], [-10.994, 5.933, 15.862], [-1.954, 4.172, 15.856], [1.256, 5.035, 15.875], [-0.762, 6.239, 16.625], [-1.342, 1.713, 16.686], [-3.919, 5.418, 16.588], [-6.518, 8.99, 16.627], [-7.196, 4.45, 16.597], [-9.8, 8.059, 16.647], [-0.174, 3.838, 17.44], [3.057, 4.728, 17.434], [-3.394, 2.943, 17.433], [-5.962, 6.585, 17.38], [-2.71, 7.526, 17.389], [-9.183, 5.664, 17.407], [0.423, 1.361, 18.236], [-7.963, 7.774, 18.166], [1.061, 5.942, 18.196], [-5.372, 4.165, 18.154], [-2.164, 5.031, 18.218], [-4.709, 8.682, 18.181], [1.641, 3.475, 18.991], [-6.708, 9.873, 18.976], [-1.583, 2.573, 19.006], [-4.138, 6.239, 18.957], [-0.927, 7.124, 18.98], [-7.363, 5.316, 18.955], [-0.359, 4.695, 19.781], [2.866, 5.585, 19.778], [-3.596, 3.79, 19.783], [-6.137, 7.441, 19.744], [-2.902, 8.353, 19.763], [-9.355, 6.534, 19.758], [0.214, 2.255, 20.568], [-8.139, 8.662, 20.535], [0.864, 6.826, 20.568], [-5.576, 5.024, 20.552], [-2.365, 5.922, 20.574], [-4.898, 9.576, 20.552], [-6.898, 10.761, 21.304], [-7.548, 6.215, 21.312], [1.436, 4.36, 21.333], [-1.116, 8.008, 21.345], [-1.793, 3.462, 21.338], [-4.344, 7.111, 21.323], [-9.557, 7.424, 22.094], [-6.317, 8.322, 22.102], [-1.198, 0.981, 22.116], [-3.784, 4.651, 22.141], [-0.548, 5.571, 22.127], [-6.958, 3.723, 22.138]]}}], "notes_on_the_results": {"notes": ["in cell 1 the two interfaces together are rich in the semiconductor's anions, as the search could choose among a face's endings and add atoms; a real contact with fewer to draw on could have another barrier", "in 2 of its 3 cells the two crystals have mixed, so the interface isn't abrupt: the barrier there is that of the mixed layer found, and not of the contact's own crystal and face, and the interface energy includes the heat of that reaction, as far as this thin cell and short search let it go", "the search could add or remove atoms at the chemical potentials given, as if from a reservoir, and the interface energy includes what that gained; had the two crystals been their only source, with pure elements left over, the same cells would give 1.10 J/m², or less if those elements reacted in turn"]}, "run_times": ["structure search with the learned potential PET-MAD, 6 runs (103 to 285 atoms): 616 to 1,733 s each on 16 vCPUs (AMD EPYC).", "r²SCAN relaxation in our DFT code, 2 runs (115 to 212 atoms): 121 to 317 s each on 16 vCPUs (AMD EPYC, Intel Xeon).", "r²SCAN single point in our DFT code (115 atoms): 370 s on 16 vCPUs (AMD EPYC).", "r²SCAN relaxation in our DFT code (285 atoms): 608 s on 60 vCPUs (AMD EPYC).", "r²SCAN single point in our DFT code (285 atoms): 490 s on 60 vCPUs (AMD EPYC).", "r²SCAN single point in our DFT code (212 atoms): 311 s on 16 vCPUs (AMD EPYC)."]}